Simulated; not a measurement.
{"formula": "Nb2MoRh", "space_group": "P4/mmm", "property": "optical response and colour of a metal", "method": {"name": "r²SCAN", "program": "dft", "known_error": "In our tests on 21 metals, its reflectance near 633 nm missed the measured one by 4 percentage points in the median, but by 19 to 28 in copper, TiN and AuAl₂, and in an earlier test by 38 in VN."}, "notes": ["The spectrum is that of independent particles, without local fields or spin–orbit coupling. The free electrons' damping isn't calculated, but taken as 0.1 eV. The transitions between bands are smeared by 0.1 eV, and their lifetimes, which would smooth peaks and dips, are left out.", "A reflectance is a flat surface's at normal incidence, and the colour is that of its mirror reflection in daylight. They and ε are means over polarisations. The film is free-standing and has that mean ε, and the sunlight is AM1.5G. The sphere is far smaller than the wavelength, and a value for a range is a mean over photon energy.", "The lowest plasmon is taken as the first energy at which ε₁ rises through zero with an ε₂ under 2, or under 5 if that zero is sharp. The strongest peak of energy loss can lie far higher. Over 8 eV ε₁ often grazes zero, so the plasmon can be many eV wide, and another zero could have counted. Its energy hasn't been tested against measurement."], "values": {"unscreened_plasma_energy_of_free_electrons_eV": 5.67, "least_unscreened_plasma_energy_over_polarisations_eV": 5.49, "polarisation_of_plasmon_and_onset": "none, as they are those of the mean ε", "lowest_plasmon_eV": 10.5, "interband_onset_eV": null, "reflectance_percent": {"450 nm": 58, "550 nm": 67, "633 nm": 70, "650 nm": 71}, "permittivity_at_633_nm": {"ε1": -14, "ε2": 40}, "interband_ε2": {"0.5 eV": 62, "0.75 eV": 54, "1 eV": 39, "1.25 eV": 31, "1.5 eV": 46, "2 eV": 37, "3 eV": 21, "5 eV": 15}, "plasmonic_quality_−ε1/ε2_at_633_nm": 0.35, "colour_CIELAB": {"L*": 85, "a*": 0, "b*": 7, "C*": 7}, "sunlight_absorbed_by_an_opaque_piece_percent": 34, "daylight_through_a_10_nm_film_percent": 13, "width_of_hyperbolic_range_eV": 0.0, "absorption_of_a_small_sphere_in_water_um2_per_um3": {"400 to 700 nm": 9.9, "700 to 1350 nm": 2.8}, "mean_interband_ε2_from_800_to_2500_nm": 44}, "structure": {"cell": {"a": 4.473, "c": 3.256}, "sites": [["Nb", "2e", 0, 0.5, 0.5], ["Mo", "1a", 0, 0, 0], ["Rh", "1c", 0.5, 0.5, 0]], "relaxed_in": "r²SCAN", "starting_structure": "a calculated one from the Alexandria database"}, "ground_state": {"method": "r²SCAN", "program": "dft", "energy_above_hull_meV_per_atom": 44, "magnetic_order": "none"}, "notes_on_the_results": {"notes": ["The free electrons' plasma energy is 5.67 eV (5.5 across c and 6.0 along c). The mean ε₁ first rises through zero at 1.14 eV, but with an ε₂ of 32 that is too damped to count as a plasmon. The lowest zero that is sharp, or has little loss, is the plasmon at 10.50 eV.", "Up to 8 eV, the mean ε₂ of the transitions between bands has a local peak of 69 at 1.7 eV. It is already over 1 at 0.3 eV, the lowest energy that is looked at, so no onset is given. A clear window, in which it stays under 1 just above the plasmon, is looked for only where the plasmon lies under 5 eV.", "At 633 nm, depending on the polarisation, it reflects 71% across c and 69% along c, a contrast of 2 points.", "The absorption of a small sphere of it in water has no strong, clear peak between 0.5 and 5 eV, but rises to 35 μm² per μm³ by 5 eV. The sphere's plasmon needs ε₁ near −3.5 and a small ε₂.", "From 3.01 eV to 3.41 eV, ε₁ is negative for one polarisation and positive for another, and that is the widest of several such stretches. But to count as hyperbolic it has to be larger in size than ε₂ in both, and no such range is 0.05 eV wide. Within that stretch it comes nearest at 3.16 eV, where ε is 1.1 + 22i across c and −4.8 + 21i along c."]}, "run_times": {"this_property": ["r²SCAN single point with independent-particle optics (4 atoms, 882 k-points, 441-point k-mesh for the optics, 73 bands, k·p interpolation between the k-points): 52 s on 4 vCPUs (Intel Xeon)."]}}